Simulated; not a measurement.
{"formula": "MnMoS4", "space_group": "P-6m2", "property": "altermagnetism and spin splitting", "method": {"name": "r²SCAN+rVV10", "program": "dft", "known_error": "Its classing of a given order agreed with a second analysis for all 137 antiferromagnets in our tests, so it is as sure as the calculated order and structure."}, "notes": ["These values belong to the calculated collinear order, which may well not be the real one, and another order would have others.", "The remaining notes are on the crystal's structure and ground state.", "Without a U, the gap in r²SCAN+rVV10 of a compound with moments on an open d shell can be several times too narrow.", "r²SCAN+rVV10 can choose the wrong magnetic order, or give one to a crystal that really has none."], "caution": "The crystal's structure or ground state is in some doubt; see the notes after the results.", "values": {"is_altermagnet": false, "largest_spin_moment_within_a_sphere_μB": 2.73}, "structure": {"cell": {"a": 3.198, "c": 12.05}, "sites": [["Mn", "1a", 0, 0, 0], ["Mo", "1d", "1/3", "2/3", 0.5], ["S", "2h", "1/3", "2/3", 0.1168], ["S", "2i", "2/3", "1/3", 0.3716]], "relaxed_in": "r²SCAN+rVV10", "starting_structure": "a calculated one from the Open Quantum Materials Database"}, "ground_state": {"method": "r²SCAN+rVV10", "program": "dft", "energy_above_hull_meV_per_atom": 85, "magnetic_order": "antiferromagnetic"}, "notes_on_the_results": {"notes": ["In the calculated order, spins are opposed in 2/3 of the Mn–Mn pairs at 3.20 Å. The real crystal's pattern can be another.", "It isn't an altermagnet, since a translation takes one spin's atoms to the other's, which makes the two spins' bands the same at every k-point. None of the orders that were searched is one.", "The remaining notes are on the crystal's structure and ground state.", "The crystal's relaxation moved far from the starting structure.", "The crystal's relaxation began in space group Amm2 with 6 atoms in the primitive cell, and ended within 0.03 Å of the higher symmetry of space group P-6m2.", "A non-collinear magnetic order, of which none was calculated, is likely to be lower.", "In its magnetic order, a distortion strains the crystal by up to 0.3% and shifts atoms by up to 0.04 Å, which is averaged out in the structure that is given."]}}